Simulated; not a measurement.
{"formula": "Ba2PrSbO6", "space_group": "R-3", "property": "electric field gradients and quadrupole couplings", "method": {"name": "r²SCAN", "program": "our DFT code", "known_error": "In our tests on 74 crystals, 83 quadrupole couplings of various elements lay typically 10% from the measured ones, and within 25% four times in five, though small ones can be far off."}, "notes": ["The gradients are for atoms at rest. Vzz is the tensor's principal value of largest size. A coupling is the size of eQVzz/h, for the isotope's tabulated quadrupole moment Q (Stone, IAEA, INDC(NDS)-0833, 2021).", "Spin–orbit coupling is left out, which can move the gradients at and beside Sb. In our tests it moved some heavy elements' by next to nothing, and Bi's in Bi₂Se₃ by over half.", "Any hyperfine field from the 4f moments of Pr is left out.", "The remaining notes are on the crystal's structure and ground state.", "Pr is calculated as trivalent, with its 4f electrons held in the core, so their moment and levels are left out. Its PAW file is pslibrary's, regenerated with an added f projector that was set by agreement with VASP.", "Pr's filled 4f level can really lie above the anions' bands, and narrow the gap greatly.", "The gap in r²SCAN is usually too narrow, unless a real 4f level lies inside it.", "The ground state's values with spin–orbit coupling are our DFT code's without it, plus the changes that VASP finds in r²SCAN, since our DFT code can't add it with our PAW files that hold 4f electrons in the core."], "values": {"sites": {"Ba": {"Vzz_1e21_V_per_m2": 3.52, "asymmetry": 0.0, "isotope": "137Ba", "quadrupole_coupling_size_MHz": 20.1, "highest_NQR_line_MHz": 10.0}, "Pr": {"Vzz_1e21_V_per_m2": null}, "Sb": {"Vzz_1e21_V_per_m2": 0.21, "asymmetry": 0.0, "Vzz_axis": "along c", "isotope": "121Sb", "quadrupole_coupling_size_MHz": 2.71, "highest_NQR_line_MHz": 0.812}, "O": {"Vzz_1e21_V_per_m2": 6.28, "asymmetry": 0.14, "isotope": "17O", "quadrupole_coupling_size_MHz": 3.89, "highest_NQR_line_MHz": 1.16}}}, "structure": {"cell": {"a": 6.116, "c": 14.831}, "sites": [["Ba", "6c", 0, 0, 0.2514], ["Pr", "3a", 0, 0, 0], ["Sb", "3b", 0, 0, 0.5], ["O", "18f", 0.0296, 0.4686, 0.2441]], "relaxed_in": "r²SCAN", "starting_structure": "a calculated one from the Materials Project"}, "ground_state": {"method": "r²SCAN", "program": "our DFT code", "energy_above_hull_meV_per_atom": 0, "magnetic_order_without_4f_moments": "none"}, "notes_on_the_results": {"notes": ["In 10²¹ V/m², Vzz comes out as +3.0 (asymmetry 0.00) at Pr. That isn't given as a value, since the 4f electrons are frozen as a round shell, which leaves out their own gradient.", "By Löwdin's projections, Sb's p orbital along the axis of Vzz holds 0.60 electrons, and the two across it 0.60 each on average. These counts move charge from anions to cations, so they compare only between sites with like neighbours, and to about 0.03 electron. In our tests an imbalance of under 0.2 electron followed the gradient poorly."]}, "run_times": {"this_property": ["Our DFT code, r²SCAN single point with electric field gradients (10 atoms, 6×6×6 k-mesh): 8 s on 4 vCPUs (AMD EPYC).", "Our DFT code, r²SCAN single point (10 atoms, 6×6×6 k-mesh): 12 s on 4 vCPUs (AMD EPYC).", "Together these used 80 vCPU-seconds."]}}